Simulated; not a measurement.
{"formula": "Ni5ZnGa2", "space_group": "Cmmm", "property": "optical response and colour of a metal", "method": {"name": "r²SCAN", "program": "dft", "known_error": "In our tests on 21 metals, its reflectance near 633 nm missed the measured one by 4 percentage points in the median, but by 19 to 28 in copper, TiN and AuAl₂, and in an earlier test by 38 in VN."}, "notes": ["The spectrum is that of independent particles, without local fields or spin–orbit coupling. The free electrons' damping isn't calculated, but taken as 0.1 eV. The transitions between bands are smeared by 0.1 eV, and their lifetimes, which would smooth peaks and dips, are left out.", "A reflectance is a flat surface's at normal incidence, and the colour is that of its mirror reflection in daylight. They and ε are means over polarisations. The film is free-standing and has that mean ε, and the sunlight is AM1.5G. The sphere is far smaller than the wavelength, and a value for a range is a mean over photon energy.", "The lowest plasmon is taken as the first energy at which ε₁ rises through zero with an ε₂ under 2, or under 5 if that zero is sharp. The strongest peak of energy loss can lie far higher. Over 8 eV ε₁ often grazes zero, so the plasmon can be many eV wide, and another zero could have counted. Its energy hasn't been tested against measurement."], "values": {"unscreened_plasma_energy_of_free_electrons_eV": 3.19, "least_unscreened_plasma_energy_over_polarisations_eV": 2.65, "polarisation_of_plasmon_and_onset": "along a", "lowest_plasmon_eV": 17.06, "interband_onset_eV": null, "reflectance_percent": {"450 nm": 49, "550 nm": 61, "633 nm": 66, "650 nm": 67}, "permittivity_at_633_nm": {"ε1": -11, "ε2": 18}, "interband_ε2": {"0.5 eV": 67, "0.75 eV": 85, "1 eV": 65, "1.25 eV": 49, "1.5 eV": 36, "2 eV": 17, "3 eV": 9.1, "5 eV": 10}, "plasmonic_quality_−ε1/ε2_at_633_nm": 0.61, "colour_CIELAB": {"L*": 82, "a*": 0, "b*": 11, "C*": 11}, "sunlight_absorbed_by_an_opaque_piece_percent": 36, "daylight_through_a_10_nm_film_percent": 28, "width_of_hyperbolic_range_eV": 0.0, "absorption_of_a_small_sphere_in_water_um2_per_um3": {"400 to 700 nm": 21, "700 to 1350 nm": 3.3}, "mean_interband_ε2_from_800_to_2500_nm": 62}, "structure": {"cell": {"a": 6.735, "b": 7.362, "c": 3.672}, "sites": [["Ni", "2a", 0, 0, 0], ["Ni", "4e", 0.25, 0.25, 0], ["Ni", "4h", 0.2644, 0, 0.5], ["Zn", "2b", 0.5, 0, 0], ["Ga", "4j", 0, 0.2287, 0.5]], "relaxed_in": "r²SCAN", "starting_structure": "a calculated one, made by putting other elements into a structure from the Materials Project or the Crystallography Open Database and relaxing it with the learned potential PET-OMat"}, "ground_state": {"method": "r²SCAN", "program": "dft", "energy_above_hull_meV_per_atom": 0, "magnetic_order": "none"}, "notes_on_the_results": {"notes": ["The free electrons' plasma energy is 3.19 eV (3.9 along a, 2.7 along b and 2.8 along c). The plasmon is given for light polarised along a, where the crystal conducts best. That polarisation's ε₁ first rises through zero at 0.36 eV, but with an ε₂ of 79 that is too damped to count as a plasmon. The lowest zero that is sharp, or has little loss, is the plasmon at 17.06 eV.", "Up to 8 eV, the mean ε₂ of the transitions between bands has local peaks of 85 at 0.7 eV and 10 at 5.0 eV. For light polarised along a, the ε₂ of the transitions between bands is already over 1 at 0.3 eV, the lowest energy that is looked at, so no onset is given. A clear window, in which it stays under 1 just above the plasmon, is looked for only where the plasmon lies under 5 eV.", "At 633 nm, depending on the polarisation, it reflects 70% along a, 64% along b and 64% along c, a contrast of 6 points.", "Between 0.5 and 5 eV, a small sphere of it in water absorbs with its most prominent peak at 3.36 eV, where its cross-section for each volume is 38 μm² per μm³ and ε is −1.7 + 7.7i for the polarisation that absorbs most. The sphere's plasmon needs ε₁ near −3.5 and a small ε₂.", "From 0.79 eV to 1.25 eV, ε₁ is negative for one polarisation and positive for another, and that is the widest of several such stretches. But to count as hyperbolic it has to be larger in size than ε₂ in both, and no such range is 0.05 eV wide. Within that stretch it comes nearest at 0.94 eV, where ε is −21 + 87i along a, 13 + 58i along b and −5.4 + 73i along c."]}, "run_times": {"this_property": ["r²SCAN single point with independent-particle optics (8 atoms, 700 k-points, 175-point k-mesh for the optics, 122 bands, k·p interpolation between the k-points): 98 s on 4 vCPUs (AMD EPYC)."]}}